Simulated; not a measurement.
{"series": "Ions by the loss of Cl from NbOₙCl, in the gas", "what_changes": "the number of O ligands, n", "about": "These values are gathered from the members' own records, and the series may have further members that aren't given here. A pair of members is compared in the methods that have both. The methods disagree on it if two put it in opposite orders, each by more than any stated margin, and it's otherwise too close to tell if one is within that margin. Signs are counted likewise. A percentage is null where the mean size is within the margin. Agreement between methods doesn't show that they're right.", "quantities": [{"quantity": "the threshold at 0 K of dissociative attachment, with the electron on what is lost, in eV", "methods_and_checks": ["A threshold is the least energy that an electron has to bring for the parts at rest, with no barrier or resonance calculated, and a negative one means that the step gives out energy. Single points in PySCF, in a triple-zeta basis with diffuse functions (quadruple zeta for CCSD(T)), on ωB97X-D3(BJ) structures, with a shared spin–orbit shift and, unless the value is vertical, zero-point energy. A member may never have been made. Each ion has the lowest form that any start reached. Other isomers weren't searched for, and may lie lower. Thresholds of attachment aren't checked against measurements."], "members": [{"member": "e⁻ + NbCl → Nb + Cl⁻", "ωB97M-V": 0.95, "PBE0-D3(BJ)": 0.94, "r²SCAN-D4": 0.94, "B2GP-PLYP-D3(BJ)": 1.07, "CCSD(T)": 0.99}, {"member": "e⁻ + NbOCl → NbO + Cl⁻", "ωB97M-V": 0.98, "PBE0-D3(BJ)": 0.89, "r²SCAN-D4": 0.95, "B2GP-PLYP-D3(BJ)": 1.0, "CCSD(T)": 0.92}, {"member": "e⁻ + NbO2Cl → NbO2 + Cl⁻", "ωB97M-V": 1.21, "PBE0-D3(BJ)": 1.14, "r²SCAN-D4": 1.15, "B2GP-PLYP-D3(BJ)": 1.18, "CCSD(T)": 1.15}], "agreement": {"margin": 0.05, "all methods": {"on_each_member's_sign": {"agree": 3, "disagree": 0}, "on_each_pair's_order": {"agree": 2, "disagree": 0, "too_close_to_tell": 1}}, "PBE0-D3(BJ) against ωB97M-V": {"on_each_member's_sign": {"agree": 3, "disagree": 0}, "on_each_pair's_order": {"agree": 2, "disagree": 0, "too_close_to_tell": 1}, "mean_difference": -0.0567, "mean_absolute_difference_as_percent_of_the_mean_size": 5.4, "mean_absolute_difference_in_changes_between_members_as_percent_of_their_mean_size": 30.8}, "r²SCAN-D4 against ωB97M-V": {"on_each_member's_sign": {"agree": 3, "disagree": 0}, "on_each_pair's_order": {"agree": 2, "disagree": 0, "too_close_to_tell": 1}, "mean_difference": -0.0333, "mean_absolute_difference_as_percent_of_the_mean_size": 3.2, "mean_absolute_difference_in_changes_between_members_as_percent_of_their_mean_size": 19.2}, "B2GP-PLYP-D3(BJ) against ωB97M-V": {"on_each_member's_sign": {"agree": 3, "disagree": 0}, "on_each_pair's_order": {"agree": 2, "disagree": 0, "too_close_to_tell": 1}, "mean_difference": 0.0367, "mean_absolute_difference_as_percent_of_the_mean_size": 5.4, "mean_absolute_difference_in_changes_between_members_as_percent_of_their_mean_size": 57.7}, "CCSD(T) against ωB97M-V": {"on_each_member's_sign": {"agree": 3, "disagree": 0}, "on_each_pair's_order": {"agree": 2, "disagree": 0, "too_close_to_tell": 1}, "mean_difference": -0.0267, "mean_absolute_difference_as_percent_of_the_mean_size": 5.1, "mean_absolute_difference_in_changes_between_members_as_percent_of_their_mean_size": 38.5}}}, {"quantity": "the threshold at 0 K of dissociative ionisation, in eV", "methods_and_checks": ["A threshold is the least energy that an electron has to bring for the parts at rest, with no barrier or resonance calculated, and a negative one means that the step gives out energy. Single points in PySCF, in a triple-zeta basis with diffuse functions (quadruple zeta for CCSD(T)), on ωB97X-D3(BJ) structures, with a shared spin–orbit shift and, unless the value is vertical, zero-point energy. A member may never have been made. Each ion has the lowest form that any start reached. Other isomers weren't searched for, and may lie lower. The check that follows covers only the members that are marked as within it. On 16 measured thresholds of dissociative ionisation (of halomethanes, three hydrides and three carbonyls), ωB97M-V is off by a mean of 0.25 eV (2.1%), which passes the limit of 3% that was set beforehand, as do its trends."], "members": [{"member": "e⁻ + NbCl → Nb⁺ + Cl + 2 e⁻", "note": "One determinant may give only part of the spin–orbit lowering of the free Nb⁺, so thresholds that produce it may be too high.", "ωB97M-V": 11.12, "PBE0-D3(BJ)": 11.33, "r²SCAN-D4": 11.58, "B2GP-PLYP-D3(BJ)": 11.24, "CCSD(T)": 11.28}, {"member": "e⁻ + NbOCl → NbO⁺ + Cl + 2 e⁻", "ωB97M-V": 11.54, "PBE0-D3(BJ)": 11.68, "r²SCAN-D4": 12.0, "B2GP-PLYP-D3(BJ)": 11.62, "CCSD(T)": 11.62}, {"member": "e⁻ + NbO2Cl → NbO2⁺ + Cl + 2 e⁻", "ωB97M-V": 12.54, "PBE0-D3(BJ)": 12.56, "r²SCAN-D4": 12.61, "B2GP-PLYP-D3(BJ)": 12.42, "CCSD(T)": 12.46}], "agreement": {"margin": 0.05, "all methods": {"on_each_member's_sign": {"agree": 3, "disagree": 0}, "on_each_pair's_order": {"agree": 3, "disagree": 0}}, "PBE0-D3(BJ) against ωB97M-V": {"on_each_member's_sign": {"agree": 3, "disagree": 0}, "on_each_pair's_order": {"agree": 3, "disagree": 0}, "mean_difference": 0.123, "mean_absolute_difference_as_percent_of_the_mean_size": 1.1, "mean_absolute_difference_in_changes_between_members_as_percent_of_their_mean_size": 13.4}, "r²SCAN-D4 against ωB97M-V": {"on_each_member's_sign": {"agree": 3, "disagree": 0}, "on_each_pair's_order": {"agree": 3, "disagree": 0}, "mean_difference": 0.33, "mean_absolute_difference_as_percent_of_the_mean_size": 2.8, "mean_absolute_difference_in_changes_between_members_as_percent_of_their_mean_size": 27.5}, "B2GP-PLYP-D3(BJ) against ωB97M-V": {"on_each_member's_sign": {"agree": 3, "disagree": 0}, "on_each_pair's_order": {"agree": 3, "disagree": 0}, "mean_difference": 0.0267, "mean_absolute_difference_as_percent_of_the_mean_size": 0.9, "mean_absolute_difference_in_changes_between_members_as_percent_of_their_mean_size": 16.9}, "CCSD(T) against ωB97M-V": {"on_each_member's_sign": {"agree": 3, "disagree": 0}, "on_each_pair's_order": {"agree": 3, "disagree": 0}, "mean_difference": 0.0533, "mean_absolute_difference_as_percent_of_the_mean_size": 0.9, "mean_absolute_difference_in_changes_between_members_as_percent_of_their_mean_size": 16.9}}}, {"quantity": "the threshold at 0 K of dissociative attachment, with the electron on what remains, in eV", "methods_and_checks": ["A threshold is the least energy that an electron has to bring for the parts at rest, with no barrier or resonance calculated, and a negative one means that the step gives out energy. Single points in PySCF, in a triple-zeta basis with diffuse functions (quadruple zeta for CCSD(T)), on ωB97X-D3(BJ) structures, with a shared spin–orbit shift and, unless the value is vertical, zero-point energy. A member may never have been made. Each ion has the lowest form that any start reached. Other isomers weren't searched for, and may lie lower. Thresholds of attachment aren't checked against measurements."], "members": [{"member": "e⁻ + NbCl → Nb⁻ + Cl", "note": "One determinant may give only part of the spin–orbit lowering of the free Nb⁻, so thresholds that produce it may be too high.", "ωB97M-V": 3.83, "PBE0-D3(BJ)": 3.97, "r²SCAN-D4": 4.04, "B2GP-PLYP-D3(BJ)": 3.9, "CCSD(T)": 3.66}, {"member": "e⁻ + NbOCl → NbO⁻ + Cl", "note": "In the reference determinant of B2GP-PLYP-D3(BJ), NbO⁻ is a mixture of spins (⟨S²⟩ is 2.24, against 2.00 for a pure triplet), which makes B2GP-PLYP-D3(BJ) less sure.", "ωB97M-V": 3.41, "PBE0-D3(BJ)": 3.48, "r²SCAN-D4": 3.65, "B2GP-PLYP-D3(BJ)": 3.48, "CCSD(T)": 3.18}, {"member": "e⁻ + NbO2Cl → NbO2⁻ + Cl", "note": "In ωB97M-V, NbO2⁻ is a mixture of spins (⟨S²⟩ is 0.41, against 0.00 for a pure singlet), and no energy is corrected for that.", "ωB97M-V": 3.03, "PBE0-D3(BJ)": 3.0, "r²SCAN-D4": 3.06, "B2GP-PLYP-D3(BJ)": 3.11, "CCSD(T)": 2.84}], "agreement": {"margin": 0.05, "all methods": {"on_each_member's_sign": {"agree": 3, "disagree": 0}, "on_each_pair's_order": {"agree": 3, "disagree": 0}}, "PBE0-D3(BJ) against ωB97M-V": {"on_each_member's_sign": {"agree": 3, "disagree": 0}, "on_each_pair's_order": {"agree": 3, "disagree": 0}, "mean_difference": 0.06, "mean_absolute_difference_as_percent_of_the_mean_size": 2.3, "mean_absolute_difference_in_changes_between_members_as_percent_of_their_mean_size": 21.2}, "r²SCAN-D4 against ωB97M-V": {"on_each_member's_sign": {"agree": 3, "disagree": 0}, "on_each_pair's_order": {"agree": 3, "disagree": 0}, "mean_difference": 0.16, "mean_absolute_difference_as_percent_of_the_mean_size": 4.7, "mean_absolute_difference_in_changes_between_members_as_percent_of_their_mean_size": 26.2}, "B2GP-PLYP-D3(BJ) against ωB97M-V": {"on_each_member's_sign": {"agree": 3, "disagree": 0}, "on_each_pair's_order": {"agree": 3, "disagree": 0}, "mean_difference": 0.0733, "mean_absolute_difference_as_percent_of_the_mean_size": 2.1, "mean_absolute_difference_in_changes_between_members_as_percent_of_their_mean_size": 1.3}, "CCSD(T) against ωB97M-V": {"on_each_member's_sign": {"agree": 3, "disagree": 0}, "on_each_pair's_order": {"agree": 3, "disagree": 0}, "mean_difference": -0.197, "mean_absolute_difference_as_percent_of_the_mean_size": 5.7, "mean_absolute_difference_in_changes_between_members_as_percent_of_their_mean_size": 7.5}}}]}